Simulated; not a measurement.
{"fragment": "SiH3SiH", "formula": "Si2H4", "face": "tetragonal MoSi₂(110)", "about": "Part of a network of reactions for the thermal atomic layer deposition of MoSi2 on itself. The slab was cut from the crystal at rev-vdW-DF2's lattice (a = 3.215, c = 7.867 Å), and is 6.8 Å thick, with its lowest 50% of atoms held and Mo and Si outermost. In rev-vdW-DF2 its surface energy is 8% above that of the lowest face that was tried, (112), at chemical potentials midway between those of the film's equilibria with its two neighbouring solids. In rev-vdW-DF2's tests of this slab with Cl, CO and an adatom, a finer k-mesh than the energies' moved an energy of adsorption by up to 0.005 eV (0.2%), a wider cell (where the site was the same) by 0.007 eV (0.3%), and more held layers by 0.04 eV (2.1%), where the percentages are of those energies' mean size. The film is taken to be this form of the crystal, though it may grow in another, or be amorphous.", "method": "Plane-wave PAW DFT. rev-vdW-DF2 made the structures and vibrations, from starts that learned potentials proposed, and r²SCAN+rVV10, optB88-vdW and RPBE are single points on those structures. optB88-vdW is close kin to rev-vdW-DF2, so their agreement shows little, and RPBE has no dispersion, so it binds large fragments too weakly. A star marks what is adsorbed. Each fragment is alone in its cell on a clean face, where a film that grows is crowded and rough. Energies are electronic, with no zero-point energy unless they say so. The slab is Mo28Si56, with its lowest 42 atoms held, in a cell of 1.25 nm² by 22.5 Å, with a dipole correction. Its k-mesh is 2×2 shifted for structures and 3×3 for energies, which are extrapolated from a Gaussian smearing of 0.2 eV. Each energy had a search for lower electronic states. rev-vdW-DF2's also tested for a magnet, and the other methods have spin only where it found one. Free molecules and solids were relaxed in rev-vdW-DF2 too, in cells and meshes of their own, and each method has one cutoff for them and the slab. Atoms count as bonded within 1.22 times the sum of their covalent radii plus 0.1 Å, and hollows of different stacking aren't told apart. Wavenumbers are with the slab held still, so by the reduced mass the stretch of a bond to one of its atoms is too low, by up to about half where that atom is much the lighter.", "search": "The learned potential PET-MAD relaxed 40 starts, which were made by docking it at random sites. It then tried 16 changes to the lowest. Another learned potential relaxed 96 more starts. DFT relaxed 4 of the proposed structures.", "known_errors": ["Against 9 binding energies of H, O and small molecules on Ru, Rh and Ir, derived from measurements, the mean absolute error was 0.33 eV (29% of the mean size) in rev-vdW-DF2, 0.49 (43%) in r²SCAN+rVV10, 0.33 (29%) in optB88-vdW and 0.29 (25%) in RPBE. In rev-vdW-DF2, all of them were too strong. RPBE's error is mostly that of NH₃ and two alkanes, which it binds too weakly or not at all. In rev-vdW-DF2, 7 differences between them of over 0.2 eV (0.61 on average) were 25% off, and 100% had the right sign. So rev-vdW-DF2 missed our pass mark (0.2 eV and 25%, with differences under 50% off and 85% right in sign). Trends between faces are barely tested. No measured case had a halogen, a precursor or a large ligand, or was on Mo or a compound.", "A random 75 early fragments were searched again, about three times as hard and from another seed. In rev-vdW-DF2 that found a state over 0.1 eV lower (3% of a mean formation energy) in 6 of them, by at most 0.8 eV. The larger ones among them had had about 50 to 65 starts on PET-MAD, where later ones have 112."], "first_starts_that_became_something_else_on_PET-MAD": {"SiH3Si* + H*": 7, "SiH3* + SiH*": 1, "SiH2SiH* + H*": 1, "SiHSi* + 3 H*": 1}, "formation_energy_eV": {"reaction": "2 SiH4(g) → SiH3SiH* + 2 H2(g)", "rev-vdW-DF2": -1.89, "r²SCAN+rVV10": -1.95, "optB88-vdW": -1.62, "RPBE": -1.02, "range": "0.93 eV, 57% of their mean size (0.33 eV without RPBE)", "signs": "agree"}, "in_rev-vdW-DF2": {"bonded": "Si to 1 Mo and 2 Si; H to 1 Mo (×2); Si to 1 Mo and 1 Si", "bonds_to_the_slab_Å": {"Si1–Si(s)": [2.41, 2.41], "Si1–Mo(s)": [2.8], "H2–Mo(s)": [1.85], "Si3–Si(s)": [2.54], "Si3–Mo(s)": [2.57], "H5–Mo(s)": [1.82]}, "own_bonds_Å": {"Si1–H2": 1.74, "Si1–Si3": 2.62, "Si3–H4": 1.5, "Si3–H5": 1.77, "Si3–H6": 1.5}, "bader_charge_e": -0.37, "bader_charges_e": {"Si1": 0.24, "H2": -0.48, "Si3": 1.61, "H4": -0.64, "H5": -0.46, "H6": -0.64}, "work_function_eV": {"clean": 4.45, "with_it": 4.64}, "d_band_centre_of_the_bonded_atoms_when_clean_eV": -0.11, "largest_move_of_a_slab_atom_Å": 0.1, "wavenumbers_cm-1": "118 141 175 245 271 286 402 428 449 646 705 861 930 946 1324 1538 2085 2114", "poses_and_their_eV_above_it_on_the_structures_mesh": [["Si to 1 Mo and 2 Si; H to 1 Mo (×2); Si to 1 Mo and 1 Si", 0.0], ["Si to 1 Mo and 2 Si; H to 1 Mo (×2); Si to 1 Mo and 1 Si", 0.13], ["Si to 1 Mo and 2 Si; Si to 1 Mo and 1 Si; H to 1 Mo", 0.15], ["Si to 1 Mo and 2 Si; Si to 1 Mo; H to 1 Mo", 0.41]], "structure_Å": "Si1 0.00 0.00 1.97; H2 -0.37 -1.69 1.77; Si3 -2.48 0.81 2.19; H4 -2.80 -0.37 3.06; H5 -4.15 1.18 1.75; H6 -2.22 2.02 3.03; Si(s) 1.43 0.11 0.04; Si(s) -1.23 0.60 -0.01; Mo(s) -0.36 -1.88 -0.07; Mo(s) -3.77 1.07 -0.02"}, "run_times": ["a search for a fragment's poses with the learned potential PET-MAD (90 atoms): 200 s on 16 vCPUs (AMD EPYC).", "relaxations with a learned potential, and not DFT (90 atoms): 11 s on one shared H100.", "rev-vdW-DF2 relaxation of a slab, 5 runs (84 to 90 atoms): 23 to 105 s each on 16 vCPUs (AMD EPYC, Intel Xeon).", "rev-vdW-DF2 single point on a slab, with a search for lower electronic states, 3 runs (84 to 90 atoms): 35 to 324 s each on 16 vCPUs (AMD EPYC, Intel Xeon).", "r²SCAN+rVV10 single point on a slab, with a search for lower electronic states, 2 runs (84 to 90 atoms): 96 to 251 s each on 16 vCPUs (AMD EPYC, Intel Xeon).", "optB88-vdW single point on a slab, with a search for lower electronic states, 2 runs (84 to 90 atoms): 47 to 63 s each on 16 vCPUs (AMD EPYC, Intel Xeon).", "RPBE single point on a slab, with a search for lower electronic states, 2 runs (84 to 90 atoms): 23 to 101 s each on 16 vCPUs (AMD EPYC, Intel Xeon).", "rev-vdW-DF2 force constants of an adsorbate by finite differences in the DFT code (90 atoms): 840 s on 16 vCPUs (Intel Xeon)."]}